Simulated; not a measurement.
{"formula": "Li2CuCoF6", "space_group": "P2_1/c", "property": "orbital make-up of the electronic states", "method": {"name": "r²SCAN+U (U = 2.3 eV on Co), with Löwdin's projections of the states", "program": "our DFT code", "known_error": "In our tests on eleven compounds of Cr to Ni, VASP's U, which acts on other orbitals than our DFT code's, gave the d states 1 to 9 points more of the valence edge, in one made the lowest empty state another band's, and moved the d states' centre up by up to 0.4 eV and the anion's p down by up to 0.6 in the five where those were compared, while another choice of orbitals often changes a share by 10 to 60% of itself."}, "notes": ["Our DFT code projects the states on free atoms' orbitals, made orthogonal by Löwdin's method, and our own script averages over energy, so counts and shares are approximate.", "A shell's centre is the mean energy of the middle 80% of its filled states, over all its element's atoms, and its marks are the means around their 10% and 90% points. Its count includes its share of the bonds, so a formally empty shell has one too.", "What a shell has below the lowest energy that is counted, as in the 2s bands of N, O and F, is left out, so its count can be short.", "Energies are from the valence-band top, and states are counted down to −12 eV. A shell may have gaps between its marks, so its centre is a mean and needn't be a level. Weight in a distant band can pull a mark far out, and the centre too.", "The U lowers the filled states of the shell that it acts on and raises the empty ones, so these figures depend on its size.", "The shares of the highest filled and the lowest empty state are means over any states that are degenerate with them. Those within 0.3 eV can differ, since a flatter band nearby can outweigh that state.", "The rest of the states lies in shells that aren't named, such as most elements' outer s, or in no orbital, as between the atoms. Most metals' empty p shells aren't projected on, so their neighbours' counts and shares take in part of that weight.", "The remaining notes are on the crystal's structure and ground state.", "r²SCAN+U can choose the wrong magnetic order, or give one to a crystal that really has none."], "caution": "The crystal's structure or ground state is in some doubt; see the notes after the results.", "values": {"filled_shells": {"Cu 3d": {"electrons_per_atom": 9.1, "centre_eV": -1.95, "lower_mark_eV": -5.1, "upper_mark_eV": -0.6}, "Co 3d": {"electrons_per_atom": 7.1, "centre_eV": -2.25, "lower_mark_eV": -5.5, "upper_mark_eV": -0.2}, "F 2p": {"electrons_per_atom": 5.8, "centre_eV": -4.09, "lower_mark_eV": -5.8, "upper_mark_eV": -2.2}}, "shares_within_0.3_eV_of_the_valence_band_top_percent": {"Co 3d": 58, "Cu 3d": 25, "F 2p": 16, "the rest": 1}, "shares_within_0.3_eV_of_the_conduction_band_bottom_percent": {"Cu 3d": 73, "F 2p": 22, "Co 3d": 1, "the rest": 3}, "shares_of_the_highest_filled_state_percent": {"Co 3d": 55, "Cu 3d": 22, "F 2p": 21, "the rest": 1}, "shares_of_the_lowest_empty_state_percent": {"Cu 3d": 76, "F 2p": 20, "the rest": 3}}, "structure": {"cell": {"a": 5.033, "b": 5.16, "c": 9.241, "beta": 121.42}, "sites": [["Li", "4e", 0.2512, 0.0298, 0.7393], ["Cu", "2a", 0, 0, 0], ["Co", "2d", 0.5, 0, 0.5], ["F", "4e", 0.0946, 0.1806, 0.4378], ["F", "4e", 0.2325, 0.6685, 0.412], ["F", "4e", 0.4162, 0.1164, 0.2714]], "relaxed_in": "r²SCAN+U (U = 2.3 eV on Co)", "starting_structure": "a calculated one from the Alexandria database"}, "ground_state": {"method": "r²SCAN+U", "program": "our DFT code", "energy_above_hull_meV_per_atom": 33, "magnetic_order": "antiferromagnetic", "kind_of_order_is_decided_in_this_method": false}, "notes_on_the_results": {"notes": ["The remaining notes are on the crystal's structure and ground state.", "The magnetic order is undecided, since the lowest states are too close to rank with confidence.", "The electrons with a U may settle in several states, and this is the lowest that a search found in this cell.", "The crystal has moments on Cu, which has no U, and in our tests on such compounds the gap in r²SCAN+U was typically a third of HSE06's."]}, "run_times": {"this_property": ["Our DFT code, r²SCAN+U single point with density of states (20 atoms, 100 k-points, 847-point k-mesh for the density of states, spin-polarised): 1.8 min on 16 vCPUs (Intel Xeon)."]}}